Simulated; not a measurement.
{"formula": "Ni3PdSi4", "space_group": "P2_1/m", "property": "dilute substitutional solute", "of": {"solute": "Mg"}, "method": {"name": "r²SCAN supercell, relaxed in a fixed cell and corrected for its strain", "program": "dft", "known_error": "In pure non-magnetic metals, plain r²SCAN missed 22 measured heats of solution by 0.13 eV on average and up to 0.5, 32 changes of volume by 0.6 Å³ and up to 3.8, with transition metals' the worst, and 18 bindings with a vacancy by 0.07 eV and up to 0.2, and all three heats at saturation were 0.3 to 0.7 eV too high; no compound was checked."}, "notes": ["One atom of Mg took the place of one of Si or Pd or Ni in a supercell of 96 atoms that repeats every 10.5 Å, and the atoms were relaxed in the fixed cell. Each of eight unlike sites was calculated.", "No site between the atoms was calculated. Each relaxation kept its starting symmetry, so a lower form with less would have been missed. Zero-point motion and the entropy of vibrations are left out.", "An element's sites are numbered in the order in which the structure lists them."], "structure": {"cell": {"a": 5.247, "b": 3.362, "c": 11.474, "beta": 90.28}, "sites": [["Ni", "2e", 0.0026, 0.25, 0.3509], ["Ni", "2e", 0.5063, 0.25, 0.4103], ["Ni", "2e", 0.5079, 0.25, 0.9006], ["Pd", "2e", 0.0063, 0.25, 0.8412], ["Si", "2e", 0.1786, 0.25, 0.5395], ["Si", "2e", 0.2023, 0.25, 0.0392], ["Si", "2e", 0.6615, 0.25, 0.2203], ["Si", "2e", 0.6766, 0.25, 0.6979]], "relaxed_in": "r²SCAN", "starting_structure": "an ordered model of a disordered alloy, made by putting other elements into a structure from the Materials Project or the Crystallography Open Database and relaxing it with the learned potential PET-OMat"}, "values": {"replaces": "Si", "site": ["Si", "2e", 0.2023, 0.25, 0.0392], "heat_of_solution_from_its_element_eV": -0.02, "chemical_potential_of_the_replaced_atom_for_that_heat_from_its_element_eV": -0.1, "heat_of_solution_at_saturation_eV": 0.64, "change_of_volume_Å3_per_solute_atom": 3.6}, "ground_state": {"method": "r²SCAN", "program": "dft", "energy_above_hull_meV_per_atom": 32, "magnetic_order": "none"}, "notes_on_the_results": {"notes": ["Its heat of solution on Si2 is −0.02 eV, counted from hcp Mg (space group P6_3/mmc). That is for the growth of the host that favours the solute most, with a chemical potential, counted from the element at 0 K, of −0.10 eV for Si, in equilibrium with solid NiSi from the Materials Project and solid NiPdSi (structure by analogy). It would be 0.02 eV on Si4, 0.10 eV on Si3, 0.27 eV on Si1, 1.29 eV on Pd, 1.44 eV on Ni3, 1.55 eV on Ni1 and 1.78 eV on Ni2, in the growth that favours each. At saturation the heat on Si2 is 0.64 eV, with chemical potentials, counted from the elements at 0 K, of −0.66 eV for Mg and −0.10 eV for Si, in equilibrium with solid NiSi from the Materials Project and solid MgPd₂Si from OQMD. That heat depends on how stable solid MgPd₂Si really is, for which only a predicted structure was used. The higher that is, the less dissolves. The host lies 32 meV per atom above its competing phases, which set the chemical potentials. Its own atoms' are on average that much higher, and one element's may be several times that, which would shift the heats.", "Relaxing moves the nearest atoms: 3 Ni by 0.16 Å outwards on average; 3 Pd by 0.05 to 0.18 Å outwards. By the cell's stress and the host's bulk modulus, each atom of Mg would swell the crystal by 3.6 Å³, or 29% of a mean atom's volume. No moment was put on the solute."]}, "run_times": {"this_property": ["Choice of a supercell: 3 s on 16 vCPUs (AMD EPYC).", "r²SCAN single point, 19 runs: from 19 s (16 atoms, 720 k-points) to 6.8 min (96 atoms, 120 k-points) on 16 vCPUs (AMD EPYC), summing to 82 min.", "r²SCAN relaxation in a fixed cell, 16 runs (96 atoms, 3×3×3 k-mesh): from 2.3 min (4 steps) to 4.2 min (7 steps) on 16 vCPUs (AMD EPYC), summing to 52 min.", "Together these used 36 vCPU-hours.", "Its runs, timed or not, include those on the perfect crystal, but not any shared ones behind its elements' energies and its competing phases."]}}